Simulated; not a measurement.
{"formula": "Ag2ZnSnS4", "space_group": "I-4", "property": "point defect", "of": {"defect": "interstitial H"}, "method": {"name": "HSE06 supercell at one k-point, with the atoms held where r²SCAN left them after a search in PBEsol, and corrected for its size", "program": "VASP 6.6.1, with our DFT code for the band gap and the permittivities, and pydefect 0.10.1 for the correction", "known_error": "Hydrogen's levels were 0.09 eV from measured ones on average in eight semiconductors."}, "notes": ["Charges from +1 to −1 were calculated, in a supercell of 48 atoms whose images lie 10.7 Å apart. There, at one mean-value k-point, away from Γ, VASP relaxed eleven defect structures with PBEsol, and then, with r²SCAN, the best at each charge that the defect held. A relaxation stops, often at its first step in the second functional, once it is predicted to gain under 4 meV more in the first or 8 meV in the second, and that gain is counted. One that runs out of steps may have up to 50 meV left. The size correction (after Kumagai and Oba) uses a static permittivity of 9.5 to 9.9 by axis.", "VASP then ran HSE06 on four of the defect's structures and on the perfect cell, with the atoms held. Those are the states that were stable in r²SCAN or might become so, and the hybrid hasn't tested any other charge. The valence-band top is the perfect cell's highest level, moved by r²SCAN's step from its k-point to the true top, and the gap of 1.6 eV is HSE06's by our DFT code. These values leave out spin–orbit coupling, which hardly changes the ground state's gap.", "Only its likeliest places were calculated, so a lower one may have been missed. Only the nearest neighbours are listed, so longer bonds may be left out.", "The remaining notes are on the crystal's structure and ground state.", "r²SCAN puts Cu's and Ag's filled d levels too high, so such a compound's gap is typically 0.6 to 1.1 eV too narrow, and can close."], "caution": "Some of these results are doubtful; see the notes after them.", "values": {"host_band_gap_eV": 1.63, "stable_charges": [1, -1], "further_charges_may_be_stable": true, "transition_levels": [{"charges": "+1/-1", "above_valence_band_eV": 1.6, "below_conduction_band_eV": 0.03}]}, "structure": {"cell": {"a": 5.818, "c": 10.861}, "sites": [["Ag", "2a", 0, 0, 0], ["Ag", "2c", 0, 0.5, 0.25], ["Zn", "2b", 0, 0, 0.5], ["Sn", "2d", 0, 0.5, 0.75], ["S", "8g", 0.2238, 0.2448, 0.6213]], "relaxed_in": "r²SCAN", "starting_structure": "a calculated one from the Alexandria database"}, "ground_state": {"method": "r²SCAN", "program": "our DFT code", "energy_above_hull_meV_per_atom": 0, "magnetic_order": "none"}, "notes_on_the_results": {"notes": ["As the Fermi level rises through the gap, the defect's charge goes from +1 to −1. (+1/−1) lies 1.60 eV above the valence-band top and 0.03 eV below the conduction-band bottom. It takes more than one electron at once, but there the charge 0 lies 0.00 eV higher by a hydrogen-like estimate, so near that a negative U isn't shown.", "Counting from the valence-band top, the study from r²SCAN's energies, in the same gap, has (+1/−1) at 1.49 eV.", "At a charge of +1, it has 1 S at 1.36 Å, and 2 Ag atoms have moved 0.6 to 0.8 Å away from it. At a charge of −1, it has 1 Sn at 1.79 Å.", "The level (+1/−1) lies so near the conduction-band bottom that the charge −1 may not be stable."]}, "run_times": {"this_property": ["Our DFT code, r²SCAN single point (8 atoms, 4×4×4 k-mesh): 9 s on 4 vCPUs (AMD EPYC).", "Our DFT code, HSE06 single point with band energies (8 atoms, 75 k-points, bands at 1 k-point): 49 s on 16 vCPUs (AMD EPYC).", "Our DFT code, r²SCAN single point with band energies (8 atoms, 5×5×5 k-mesh, bands at 4 k-points): 9 s on 4 vCPUs (AMD EPYC).", "Our DFT code, r²SCAN DFPT Γ-point phonons, permittivity and Born charges with their ground state (8 atoms, 128 k-points, 432-point k-mesh for the density and further k-points of its own for the field's response): 92 s on 16 vCPUs (AMD EPYC).", "pydefect, finite-size charge corrections, 16 runs: 2 to 4 s each on 4 vCPUs (Intel Xeon), summing to 48 s.", "Its runs, timed or not, include those on the perfect crystal, and the semilocal search for the defect's structures."]}}